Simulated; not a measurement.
{"title": "F₂ breaking its F–F bond, on bare NiO(100)", "sort": "an etchant's dissociation", "process": "chemical etching, by neutral molecules or atoms in a vacuum, with no ions, light or solvent", "equation": "the surface + F₂(g) → 2 F (each on 1 Ni)", "notation": "A star marks an atom that is bound to the rest of the solid, a dot a dangling bond, and (g) one molecule or atom in the gas.", "surface": "bare NiO(100).", "molecules": ["F₂, fluorine"], "series": [{"series": "A molecule breaks one of its bonds on a bare surface (the surface: bare NiO(100))", "what_changes": "the etchant", "here": "F₂"}, {"series": "A molecule breaks one of its bonds on a bare surface (the etchant: F₂)", "what_changes": "the surface and its site", "here": "bare NiO(100)"}], "method": {"slab": "The slab was cut from the bulk crystal, with 3 planes, of which the lowest is held. Its (111) planes of Ni have opposed moments, and the lattice is cubic, at that state's relaxed volume. Its back is bare and relaxed. For this record DFT relaxed all but the 32 held atoms of the slab's 96 (Ni₄₈O₄₈), in a periodic cell of 11.74 by 11.74 Å at 90° (1.38 nm²) that is 20 Å high.", "dft": "Plane-wave PAW DFT, with a cutoff of 570 eV (around which the plane waves fade out), the Γ point alone, Gaussian smearing of 0.01 eV and a dipole correction. Each gas is one molecule in a box, at the same cutoff. Structures were converged on r²SCAN+rVV10's own forces, to 0.03 eV/Å unless a doubt says otherwise, by our optimiser, in which a learned potential only chooses the next point. Each energy is then a single point with a search for lower electronic states, magnetic ones included. The values in HSE06-D3(BJ), rev-vdW-DF2 and RPBE are such single points on r²SCAN+rVV10's structures, and not those methods' own minima or saddles. RPBE has no dispersion term, so can put a state that dispersion binds, as it does a large adsorbed molecule, far too high.", "search": "Paths were searched with the potential PET-MAD (PET-MAD-S 1.6, learned from r²SCAN without spin), with D3(BJ) added. From 1 choice of reacting atoms it relaxed 128 poses with the bonds half made, tried to climb from 5 of them to saddles, and drove the bonds from 16 other starts, and found 16 paths, repeats included. One of the lowest paths was then tried in DFT. A lower path, or another reaction altogether, may exist. Any barrier between the gas and the path's start wasn't searched for in DFT. Beside those counts, a second search from 24 new starts, with another learned potential, offered DFT no further path. The lowest product was sought from poses of the whole gas, and then by 658 relaxations in another learned potential, with the fragments set down at random sites or as in like cases' products. DFT relaxed 4 of the forms that those searches gave. The times that are listed leave out those searches' runs on the potentials.", "zero_point_terms": "They are harmonic, from the vibrations of 12 atoms at and around the reacting bonds, with all the others held.", "warnings": "The optimiser's points go through the program's interface for dynamics, which can warn of a trajectory's energy whenever the search jumps to an unrelated structure. A real change of electronic state at a given structure shows against its single point, and is then listed as a doubt."}, "known_errors": ["This sort of step hasn't been checked against measurements. Where 17 saddles from the same search were set against experiments, mostly for small molecules on silicon and metals, r²SCAN+rVV10's energy from the gas was off by 0.38 eV on average (70% of their mean size), and too low in 16.", "In a random 44 steps with a whole barrier, a harder search from another seed moved that by a mean 0.04 eV (3%), and lowered no highest saddle by over 0.05 eV, but in two it found only a barrier 0.3 or 0.5 eV (5 or 48%) higher. Of eight with a partial or stray path, it lowered one by 1.05 eV (75% of those barriers' mean). Of 11 with no barrier, it gave a saddle in one. ", "Energies are electronic ones, extrapolated to no smearing, with no zero-point, thermal or entropy terms and no spin–orbit coupling. They hold for this slab and coverage, and the slab's size wasn't varied for this case."], "doubts": ["No Hubbard U is applied to Ni.", "Some of these results are doubtful; see the notes after them."], "reacting_bonds": {"mechanism_searched": "One F–F bond parts. The halves were drawn towards open atoms of the surface, but are free to end anywhere, or to part further.", "site_and_mechanism": "with F drawn to Ni and F to O", "bonds_to_break": ["F97–F98"], "pairs_that_the_search_drew_together": ["Ni65–F97", "O81–F98"]}, "outcome": "No barrier was found along this path. DFT followed it downhill to the reacted state. It starts 0.73 eV below the reactants apart, with the gas's nearest atom 2.1 Å from one of the surface's. The lowest product found is 2 F (each on 2 Ni).", "values": [{"quantity": "barrier from the path's start to its end", "definition": "No saddle was found, in r²SCAN+rVV10. The other methods didn't test that.", "eV": {"r²SCAN+rVV10": 0.0}}, {"quantity": "reaction energy", "definition": "The energy of the path's end less that of the reactants apart. It's negative where the step releases energy. The product is the minimum in which this path ends, and may not be the lowest.", "eV": {"r²SCAN+rVV10": -4.03, "HSE06-D3(BJ)": -2.07, "rev-vdW-DF2": -4.71, "RPBE": -4.13}, "agreement": "The slab's 3 methods with dispersion agree on the sign, and span 2.64 eV, or 66% of r²SCAN+rVV10's value. RPBE, without dispersion, has the same sign as r²SCAN+rVV10.", "zero_point_term_to_add_eV": {"r²SCAN+rVV10": 0.01}}, {"quantity": "reaction energy to the lowest product found", "definition": "The energy of the same bond's splitting, to the lowest product of a separate search over sites and conformers, which a learned potential proposed and DFT relaxed. No path to that product was calculated. This case's series take this value. In it F97 is bonded to Ni65 and Ni77; F98 is bonded to Ni65 and Ni66. The lowest product also has O49–Ni65, Ni65–O81 and Ni65–O84 parted, which its energy includes.", "eV": {"r²SCAN+rVV10": -4.41, "HSE06-D3(BJ)": -2.66, "rev-vdW-DF2": -5.23, "RPBE": -4.54}, "agreement": "The slab's 3 methods with dispersion agree on the sign, and span 2.57 eV, or 58% of r²SCAN+rVV10's value. RPBE, without dispersion, has the same sign as r²SCAN+rVV10."}], "notes": ["HSE06-D3(BJ)'s values are less sure, since the program warned of the surface before the step and the path's end (dispersion reference change).", "D3's coefficients for Ni switch near these structures, by a step of about 0.07 eV for each such atom, so HSE06-D3(BJ)'s values, and any that build on them, are less sure."], "states": {"about": "All of these are r²SCAN+rVV10's, unless a key names another method. An atom's number is its place in the cell, and a bonded neighbour is any atom within about 1.3 times the sum of the covalent radii, which at a saddle can be a mere contact. Energies count from the surface before the step, with any arriving gas far away. Atoms' moments are Hirshfeld's. A slab's gap and edges are those of the whole thin slab at its k-points, surface states and underside included, so they aren't the material's own. Where a molecule has no bound empty level, its LUMO is a state of its box. The dipole is the whole cell's, and is positive where its positive end is on top.", "in_order": [{"state": "the surface before the step", "is": "a minimum", "bonded_neighbours_Å": {"Ni65": "O49 2.04, O93 2.07, O96 2.07, O84 2.08, O81 2.08", "O81": "Ni33 2.06, Ni73 2.07, Ni74 2.07, Ni66 2.08, Ni65 2.08"}, "bader_charges_e": {"Ni65": 1.25, "O81": -1.25}, "moments_muB": {"cell": 0.0, "Ni1": 1.6, "Ni2": 1.6, "Ni3": 1.6, "Ni4": 1.6}, "gap_eV": {"r²SCAN+rVV10": 1.88, "HSE06-D3(BJ)": 3.6}, "band_edges_from_the_vacuum_eV": {"r²SCAN+rVV10": {"highest_filled": -4.78, "lowest_empty": -2.9}, "HSE06-D3(BJ)": {"highest_filled": -5.6, "lowest_empty": -2.0}}, "dipole_e_Å": 0.0}, {"state": "the arriving gas", "is": "a molecule of F₂", "lengths_Å": {"F97–F98": 1.4}, "bonded_neighbours_Å": {"F97": "F98 1.40", "F98": "F97 1.40"}, "bader_charges_e": {"F97": 0.0, "F98": 0.0}, "homo_lumo_gap_eV": {"r²SCAN+rVV10": 4.73, "HSE06-D3(BJ)": 7.19}}, {"state": "the path's start", "is": "no minimum, but the point from which DFT's free relaxation began, as the potential's search placed it", "energy_eV": -0.73, "lengths_Å": {"F97–F98": 1.96, "Ni65–F97": 3.43, "O81–F98": 3.57}, "other_bonds_since_the_reactants": "Ni65–F98 formed, and O49–Ni65 parted"}, {"state": "the path's end", "is": "a minimum", "energy_eV": -4.03, "lengths_Å": {"F97–F98": 3.33, "Ni65–F97": 3.67, "O81–F98": 3.05}, "bonded_neighbours_Å": {"Ni65": "F98 1.79, O93 2.07, O84 2.10, O96 2.11, O81 2.19", "O81": "Ni33 1.97, Ni73 2.00, Ni74 2.05, Ni66 2.09, Ni65 2.19", "F97": "Ni73 1.80", "F98": "Ni65 1.79"}, "bader_charges_e": {"Ni65": 1.43, "O81": -1.15, "F97": -0.67, "F98": -0.67, "sum over the atoms from the gas": -1.34}, "moments_muB": {"cell": 0.0, "Ni73": 1.79, "Ni65": -1.78, "Ni68": -1.61, "Ni69": -1.61}, "gap_eV": {"r²SCAN+rVV10": 0.11, "HSE06-D3(BJ)": 1.23}, "dipole_e_Å": -0.99, "other_bonds_since_the_reactants": "Ni65–F98 and Ni73–F97 formed"}]}, "structures": {"about": "Positions in Å of the reacting groups and the atoms that hold them, with the vacuum along +z. The minima and saddles are r²SCAN+rVV10's. The slab is periodic in its plane, so two bonded atoms may be printed a cell apart.", "the path's start": "Ni33 13.17 13.16 8.11; Ni65 11.74 11.73 10.97; Ni66 11.73 14.64 10.12; Ni73 14.64 11.74 10.17; Ni74 14.65 14.66 10.13; O81 13.19 13.19 10.20; O84 13.20 10.27 10.22; O93 10.26 13.20 10.17; O96 10.27 10.28 10.22; F97 13.42 12.30 13.91; F98 11.71 11.76 13.11", "the path's end": "Ni33 13.21 13.18 8.05; Ni65 11.67 11.72 10.34; Ni66 11.73 14.65 10.10; Ni73 14.62 11.79 10.32; Ni74 14.68 14.68 10.10; O81 13.25 13.21 10.02; O84 13.15 10.25 10.05; O93 10.27 13.22 10.02; O96 10.20 10.24 10.08; F97 14.90 11.64 12.09; F98 11.57 11.78 12.13"}, "notes_on_the_results": {"doubts": ["The program warned of the lowest product in HSE06-D3(BJ) (dispersion reference change).", "The total spin changes between the reactants apart and the path's start. The crossing between the spin states wasn't calculated, and may lie higher or slow the step.", "The total spin changes between the path's start and the path's end. The crossing between the spin states wasn't calculated, and may lie higher or slow the step."]}, "run_times": ["search for the step's paths with the learned potential PET-MAD and D3(BJ) (98 atoms): 601 s on 16 vCPUs (AMD EPYC).", "starts for a second search with the learned potential PET-MAD and D3(BJ) (98 atoms): 173 s on 8 vCPUs (AMD EPYC).", "searches for saddles and their ends with a learned potential, and not DFT (98 atoms): 246 s on one shared H100.", "r²SCAN+rVV10 relaxation, with the learned potential PET-MAD choosing the steps, 5 runs (96 to 98 atoms): 280 to 1,860 s each on 16 vCPUs (AMD EPYC, AMD EPYC 9755).", "r²SCAN+rVV10 single point, with a search for lower electronic states, 7 runs (96 to 98 atoms): 547 to 1,236 s each on 16 vCPUs (AMD EPYC, AMD EPYC 9755, Intel Xeon, Intel Xeon 6975P-C).", "r²SCAN+rVV10 relaxation of a molecule in the DFT code, with the learned potential PET-MAD choosing the steps (2 atoms): 16 s on 8 vCPUs (AMD EPYC).", "r²SCAN+rVV10 single point of a molecule in the DFT code, with a search for lower electronic states (2 atoms): 18 s on 8 vCPUs (AMD EPYC).", "r²SCAN+rVV10 search for saddles and their ends in the DFT code, with the learned potential PET-MAD choosing the steps (98 atoms): 1,672 s on 16 vCPUs (Intel Xeon).", "rev-vdW-DF2 single point, with a search for lower electronic states, 3 runs (96 to 98 atoms): 348 to 633 s each on 16 vCPUs (AMD EPYC, Intel Xeon 6975P-C).", "RPBE single point, with a search for lower electronic states, 3 runs (96 to 98 atoms): 164 to 481 s each on 16 vCPUs (AMD EPYC, Intel Xeon 6975P-C).", "HSE06-D3(BJ) single point, with a search for lower electronic states, 2 runs (98 atoms): 39 to 45 s each on one H100.", "rev-vdW-DF2 single point of a molecule in the DFT code, with a search for lower electronic states (2 atoms): 8 s on 8 vCPUs (AMD EPYC).", "RPBE single point of a molecule in the DFT code, with a search for lower electronic states (2 atoms): 5 s on 8 vCPUs (AMD EPYC).", "HSE06-D3(BJ) single point of a molecule in the DFT code, with a search for lower electronic states (2 atoms): 14 s on 8 vCPUs (AMD EPYC).", "HSE06-D3(BJ) single point, with a search for lower electronic states (96 atoms): 26 s on one H200.", "r²SCAN+rVV10 force constants by finite differences in the DFT code, 2 runs (96 to 98 atoms): 1,162 to 1,574 s each on 16 vCPUs (AMD EPYC, Intel Xeon).", "r²SCAN+rVV10 force constants by finite differences in the DFT code (2 atoms): 20 s on 8 vCPUs (AMD EPYC)."]}